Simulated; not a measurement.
{"formula": "Rb2Yb2SbP", "space_group": "P4mm", "property": "orbital make-up of the electronic states", "method": {"name": "r²SCAN+rVV10, with Löwdin's projections of the states", "program": "our DFT code", "known_error": "In our tests on 61 crystals, our DFT code and VASP agreed within 0.05 eV on a centre and 1 point on a share nine times in ten, but another choice of orbitals often changes a share by 10 to 60% of itself, and typically moves a centre by 0.1 eV, or by 0.3 for an early metal's d and 0.7 for a metal's p."}, "notes": ["Our DFT code projects the states on free atoms' orbitals, made orthogonal by Löwdin's method, and our own script averages over energy, so counts and shares are approximate.", "A shell's centre is the mean energy of the middle 80% of its filled states, over all its element's atoms, and its marks are the means around their 10% and 90% points. Its count includes its share of the bonds, so a formally empty shell has one too.", "Energies are from the valence-band top, and states are counted down to −12 eV, or −17 for Rb 4p, Yb 5d, Sb 5s, Sb 5p and P 3p. A shell may have gaps between its marks, so its centre is a mean and needn't be a level. Weight in a distant band can pull a mark far out, and the centre too.", "The shares of the highest filled and the lowest empty state are means over any states that are degenerate with them. Those within 0.3 eV can differ, since a flatter band nearby can outweigh that state.", "The rest of the states lies in shells that aren't named, such as most elements' outer s, or in no orbital, as between the atoms. Most metals' empty p shells aren't projected on, so their neighbours' counts and shares take in part of that weight.", "The d shell of Yb is wide enough to take in part of the neighbours' states, so its weight in the filled states can be too high.", "These states are calculated without spin–orbit coupling, which would split Rb 4p, Sb 5p and Yb 4f, and could mix or swap the make-up of the band edges.", "The remaining notes are on the crystal's structure and ground state.", "r²SCAN binds trivalent Yb too weakly, by about 0.6 eV for each Yb atom beyond its usual error, and divalent YbCl₂ by 0.4, in our tests against measurement.", "r²SCAN puts ytterbium's filled 4f states too high, so the real gap may be much wider than r²SCAN's.", "With spin–orbit coupling a gap in r²SCAN+rVV10 is usually too narrow, so it needn't be nearer the real one than the gap without."], "values": {"filled_shells": {"Rb 4p": {"electrons_per_atom": 6.0, "centre_eV": -13.34, "lower_mark_eV": -13.6, "upper_mark_eV": -13.1}, "Yb 5d": {"electrons_per_atom": 1.6, "centre_eV": null, "lower_mark_eV": null, "upper_mark_eV": -1.6}, "Yb 4f": {"electrons_per_atom": 13.9, "centre_eV": -0.08, "lower_mark_eV": -0.1, "upper_mark_eV": 0.0}, "Sb 5s": {"electrons_per_atom": 1.5, "centre_eV": -9.29, "lower_mark_eV": -9.4, "upper_mark_eV": -8.5}, "Sb 5p": {"electrons_per_atom": 4.1, "centre_eV": -2.36, "lower_mark_eV": -3.5, "upper_mark_eV": -1.9}, "P 3p": {"electrons_per_atom": 4.1, "centre_eV": -2.63, "lower_mark_eV": -3.6, "upper_mark_eV": -2.1}}, "shares_within_0.3_eV_of_the_valence_band_top_percent": {"Yb 4f": 98, "Yb 5d": 1, "the rest": 1}, "shares_within_0.3_eV_of_the_conduction_band_bottom_percent": {"Yb 5d": 56, "Yb 4f": 7, "Sb 5s": 2, "Sb 5p": 1, "P 3p": 1, "the rest": 33}, "shares_of_the_highest_filled_state_percent": {"Yb 4f": 97, "Yb 5d": 1, "P 3p": 1, "Sb 5p": 1, "the rest": 1}, "shares_of_the_lowest_empty_state_percent": {"Yb 5d": 54, "Yb 4f": 4, "Sb 5s": 2, "Sb 5p": 1, "the rest": 39}}, "structure": {"cell": {"a": 5.086, "c": 8.225}, "sites": [["Rb", "1a", 0, 0, 0], ["Rb", "1b", 0.5, 0.5, 0.2578], ["Yb", "2c", 0.5, 0, 0.6508], ["Sb", "1a", 0, 0, 0.4344], ["P", "1b", 0.5, 0.5, 0.809]], "relaxed_in": "r²SCAN+rVV10", "starting_structure": "a calculated one from the Open Quantum Materials Database"}, "ground_state": {"method": "r²SCAN+rVV10", "program": "our DFT code", "energy_above_hull_meV_per_atom": 103, "magnetic_order": "none"}, "notes_on_the_results": {"notes": ["Part of Yb 5d lies far down, among the s bands, which pull its lower mark down to −10.0 eV, and can pull its centre too, which comes out at −3.89 eV, so neither is given as a value.", "The highest energy at which Rb 4p holds most of the states is −13.09 eV, and the next band begins 2.65 eV above that.", "The remaining notes are on the crystal's structure and ground state.", "Spin–orbit coupling takes the ground state's density of states at the Fermi level from 0.00 to 10.20 per eV per atom."]}, "run_times": {"this_property": ["Our DFT code, r²SCAN+rVV10 single point with density of states (6 atoms, 144 k-points, 847-point k-mesh for the density of states): 32 s on 16 vCPUs (Intel Xeon)."]}}